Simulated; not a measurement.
{"step": "CH3C(C)C(CH)CH3* → CH3C(C)C(C)CH3* + H*", "face": "Ru(10-11)", "about": "Part of a network of reactions for the thermal atomic layer deposition of Ru on itself. The slab was cut from the crystal at rev-vdW-DF2's lattice (a = 2.711, c = 4.276 Å), and is 6.5 Å thick, with its lowest 50% of atoms held. In rev-vdW-DF2 its surface energy is 10% above that of the lowest face that was tried, (0001). In rev-vdW-DF2's tests of this slab with Cl, CO and an adatom, a finer k-mesh than the energies' moved an energy of adsorption by up to 0.02 eV (1.0%), a wider cell (where the site was the same) by 0.008 eV (0.4%), and more held layers by 0.09 eV (4.8%), where the percentages are of those energies' mean size.", "method": "Plane-wave PAW DFT in our DFT code. rev-vdW-DF2 made the structures and vibrations, from starts that learned potentials proposed, and r²SCAN+rVV10, optB88-vdW and RPBE are single points on those structures. optB88-vdW is close kin to rev-vdW-DF2, so their agreement shows little, and RPBE has no dispersion, so it binds large fragments too weakly. A star marks what is adsorbed. Each fragment is alone in its cell on a clean face, where a film that grows is crowded and rough. Energies are electronic, with no zero-point energy unless they say so. The slab is Ru56, with its lowest 28 atoms held, in a cell of 0.93 nm² by 25 Å, with a dipole correction. Its k-mesh is 2×2 shifted for structures and 3×3 for energies, which are extrapolated from a Gaussian smearing of 0.2 eV. Each energy had a search for lower electronic states. rev-vdW-DF2's also tested for a magnet, and the other methods have spin only where it found one. Wavenumbers are with the slab held still, so by the reduced mass the stretch of a bond to one of its atoms is too low, by up to about half where that atom is much the lighter. Reactants and products are each at their lowest found, and apart, from runs that aren't among those timed here. Atoms count as bonded within 1.22 times the sum of their covalent radii plus 0.1 Å, and hollows of different stacking aren't told apart.", "search": "The learned potential PET-MAD began 18 scans and 40 guesses with the bonds half made, and refined the lowest, which it also tried at 24 other places. Another learned potential climbed from 32 copies of the lowest tops. DFT tried 4 of the lowest paths, and a lower one may exist. Moves between sites and conformers are taken to be faster than the step. One calculator jumped between all these structures, which is the likely cause of any warning on its trajectory's energy.", "known_errors": ["Against 15 barriers of small molecules on Ru, Rh, Ir and NiAl, derived from measurements (three are those of functionals that match molecular beams, one of them RPBE), the mean absolute error was 0.41 eV (46% of the mean size) in rev-vdW-DF2, 0.50 (55%) in r²SCAN+rVV10, 0.35 (39%) in optB88-vdW and 0.16 (18%) in RPBE. On average rev-vdW-DF2 put the 7 from the gas 0.56 eV (77%) too low, the 5 splittings on the surface 0.29 eV (31%) too low and the 3 recombinations 0.28 eV (22%) too high. In rev-vdW-DF2, 29 differences between them of over 0.2 eV (0.87 on average) were 58% off, and 86% had the right sign. So rev-vdW-DF2 missed our pass mark (0.2 eV and 25%, with differences under 50% off and 85% right in sign). RPBE met it. Trends between faces are barely tested. No measured case had a halogen, a precursor or a large ligand, or was on Mo or a silicide.", "A random 162 steps were searched again on PET-MAD alone, about three times as hard and from another seed. In rev-vdW-DF2 its top was over 0.1 eV lower (about 14% of a typical barrier) in 24, and that much higher in 11. Only 10 of the lower ones were converged saddles that lead to the products, and those were at most 0.5 eV lower.", "As a test of the program alone, VASP made r²SCAN+rVV10 single points on the same structures for 1099 steps of smaller fragments without spin. Its barriers differed from our DFT code's by a mean 0.004 eV (0.6% of their mean size), and by at most 0.03."], "outcome": "The top is a saddle that was converged on DFT's forces, with a negative curvature along its mode. DFT relaxations from its two sides gave the structures before and after it. Those could stop at 0.05 eV/Å, so either may be a shelf and no true minimum.", "top_above_the_reactants_eV": {"rev-vdW-DF2": 0.43, "r²SCAN+rVV10": 0.46, "optB88-vdW": 0.44, "RPBE": 0.4, "range": "0.06 eV, 14% of their mean size (0.03 eV without RPBE)"}, "reaction_energy_eV": {"rev-vdW-DF2": -0.52, "r²SCAN+rVV10": -0.61, "optB88-vdW": -0.46, "RPBE": -0.47, "range": "0.15 eV, 29% of their mean size (0.15 eV without RPBE)", "signs": "agree"}, "rates": {"about": "By transition-state theory, at kT/h over the highest in free energy of the top and the two sides, with no tunnelling, diffusion or count of equivalent paths. Where two fragments meet, a constant is per site, and is to be multiplied by both coverages. The adsorbate's atoms vibrate harmonically on a rigid slab, with imaginary modes and those under 50 cm⁻¹ raised to that, which understates the entropy of what is loosely bound.", "°C": [200, 300, 400], "forward": {"rev-vdW-DF2_zero_point_change_to_the_top_eV": -0.12, "rev-vdW-DF2_prefactor_over_the_top_at_300_°C_per_s": "1.4e+13", "log10_rate_constant_per_s": {"rev-vdW-DF2": [9.8, 10.4, 10.9], "r²SCAN+rVV10": [9.5, 10.2, 10.7], "optB88-vdW": [9.6, 10.3, 10.8], "RPBE": [10.1, 10.7, 11.1], "range": [0.6, 0.5, 0.4], "range_without_RPBE": [0.3, 0.2, 0.2]}}, "backward": {"rev-vdW-DF2_zero_point_change_to_the_top_eV": -0.03, "rev-vdW-DF2_prefactor_over_the_top_at_300_°C_per_s": "1.1e+13", "log10_rate_constant_per_s": {"rev-vdW-DF2": [3.1, 4.9, 6.2], "r²SCAN+rVV10": [1.9, 3.9, 5.3], "optB88-vdW": [3.6, 5.3, 6.5], "RPBE": [4.0, 5.6, 6.8], "range": [2.1, 1.7, 1.5], "range_without_RPBE": [1.7, 1.4, 1.2]}}}, "in_rev-vdW-DF2": {"apart": {"CH3C(C)C(CH)CH3*": "C to 4 Ru; C to 1 Ru (×2); C to 3 Ru", "CH3C(C)C(C)CH3*": "C to 4 Ru (×2); C to 1 Ru (×2)", "H*": "H to 3 Ru"}, "along_the_path": {"before": {"eV_against_the_top_on_the_structures_mesh": -0.41, "parting_C8–H9_Å": 1.14, "bonded": "C to 4 Ru; C to 1 Ru (×2); C to 3 Ru"}, "top": {"eV_against_the_top_on_the_structures_mesh": 0.0, "parting_C8–H9_Å": 1.64, "bonded": "C to 4 Ru; C to 1 Ru (×2); C to 3 Ru; H to 1 Ru"}, "after": {"eV_against_the_top_on_the_structures_mesh": -0.62, "parting_C8–H9_Å": 2.95, "bonded": "C to 4 Ru; C to 1 Ru (×2); C to 3 Ru; H to 2 Ru"}}, "at_the_top": {"bonds_to_the_slab_Å": {"C1–Ru(s)": [2.1, 2.16, 2.17, 2.21], "C2–Ru(s)": [2.33], "C7–Ru(s)": [2.4], "C8–Ru(s)": [1.99, 2.02, 2.1], "H9–Ru(s)": [1.68]}, "own_bonds_Å": {"C1–C2": 1.45, "C2–C3": 1.51, "C2–C7": 1.48, "C7–C8": 1.42, "C7–C10": 1.5}, "bader_charge_e": -1.0, "bader_charges_e": {"C1": -0.56, "C2": -0.05, "C3": 0.03, "C7": -0.04, "C8": -0.44, "C10": 0.03}, "work_function_eV": {"clean": 5.2, "with_it": 4.45}, "d_band_centre_of_the_bonded_atoms_when_clean_eV": -1.38, "largest_move_of_a_slab_atom_Å": 0.17, "wavenumbers_cm-1": "819i 98 121 142 181 218 258 275 286 301 311 409 474 505 524 573 612 760 933 969 984 997 1069 1216 1229 1334 1346 1356 1409 1422 1427 1436 1770 2910 2922 2977 2988 3006 3031", "structure_Å": "C1 0.00 0.00 0.88; C2 0.90 0.48 1.91; C3 0.45 1.46 2.98; H4 0.27 0.92 3.93; H5 1.20 2.24 3.17; H6 -0.48 1.95 2.68; C7 2.17 -0.26 2.12; C8 2.36 -1.36 1.24; H9 3.23 -2.61 1.83; C10 3.02 -0.01 3.34; H11 2.48 -0.34 4.24; H12 3.96 -0.58 3.27; H13 3.26 1.05 3.46; Ru(s) 1.13 1.38 -0.22; Ru(s) 1.15 -1.36 -0.34; Ru(s) -1.49 -1.35 0.05; Ru(s) -1.52 1.35 0.03; Ru(s) 3.40 0.06 0.09; Ru(s) 3.38 -2.73 0.16"}}, "run_times": ["a search for a fragment's poses with the learned potential PET-MAD (69 atoms): 489 s on 16 vCPUs (AMD EPYC).", "a search for a step's saddles with the learned potential PET-MAD (69 atoms): 407 s on 16 vCPUs (Intel Xeon).", "rev-vdW-DF2 search for a saddle and its ends in our DFT code, with the learned potential PET-MAD choosing the steps, 2 runs (69 atoms): 285 to 541 s each on 16 vCPUs (AMD EPYC).", "rev-vdW-DF2 relaxation of a slab in our DFT code (56 atoms): 27 s on 16 vCPUs (AMD EPYC).", "rev-vdW-DF2 single point on a slab in our DFT code, with a search for lower electronic states, 3 runs (56 to 69 atoms): 19 to 386 s each on 16 vCPUs (AMD EPYC).", "r²SCAN+rVV10 single point on a slab in our DFT code, with a search for lower electronic states, 2 runs (56 to 69 atoms): 107 to 213 s each on 16 vCPUs (AMD EPYC, Intel Xeon).", "optB88-vdW single point on a slab in our DFT code, with a search for lower electronic states, 2 runs (56 to 69 atoms): 68 to 71 s each on 16 vCPUs (Intel Xeon).", "RPBE single point on a slab in our DFT code, with a search for lower electronic states, 2 runs (56 to 69 atoms): 29 to 46 s each on 16 vCPUs (AMD EPYC).", "searches for saddles and their ends with a learned potential, and not DFT (69 atoms): 11 s on one shared H100.", "rev-vdW-DF2 force constants of an adsorbate by finite differences in our DFT code, 3 runs (69 atoms): 270 to 762 s each on 16 vCPUs (AMD EPYC, Intel Xeon)."]}